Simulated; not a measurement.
{"formula": "BaSrPd4Si2", "space_group": "P-6m2", "property": "orbital make-up of the electronic states", "method": {"name": "r²SCAN, with Löwdin's projections of the states", "program": "our DFT code", "known_error": "In our tests on 61 crystals, our DFT code and VASP agreed within 0.05 eV on a centre and 1 point on a share nine times in ten, but another choice of orbitals often changes a share by 10 to 60% of itself, and typically moves a centre by 0.1 eV, or by 0.3 for an early metal's d and 0.7 for a metal's p."}, "notes": ["Our DFT code projects the states on free atoms' orbitals, made orthogonal by Löwdin's method, and our own script averages over energy, so counts and shares are approximate.", "A shell's centre is the mean energy of the middle 80% of its filled states, over all its element's atoms, and its marks are the means around their 10% and 90% points. Its count includes its share of the bonds, so a formally empty shell has one too.", "Energies are from the Fermi level, and states are counted down to −12 eV, or −17 for Ba 5p and Si 3p. A shell may have gaps between its marks, so its centre is a mean and needn't be a level. Weight in a distant band can pull a mark far out, and the centre too.", "Densities of states are of both spins, and are converged to about 5%, except beside narrow peaks and in dips. Those at the Fermi level are averaged over about 0.1 eV, so beside a steep edge they take in its tail.", "The rest of the states lies in shells that aren't named, such as most elements' outer s, or in no orbital, as between the atoms. Most metals' empty p shells aren't projected on, so their neighbours' counts and shares take in part of that weight.", "The empty d shells of Ba and Sr are projected on for the shares, and not for the counts.", "The d shells of Ba and Sr are wide enough to take in part of the neighbours' states, so their weight at the Fermi level can be too high.", "These states are calculated without spin–orbit coupling, which would split Ba 5p."], "values": {"filled_shells": {"Ba 5p": {"electrons_per_atom": 6.0, "centre_eV": -13.89, "lower_mark_eV": -14.2, "upper_mark_eV": -13.5}, "Pd 4d": {"electrons_per_atom": 9.4, "centre_eV": -3.42, "lower_mark_eV": -5.2, "upper_mark_eV": -2.0}, "Si 3p": {"electrons_per_atom": 3.1, "centre_eV": -3.21, "lower_mark_eV": -5.6, "upper_mark_eV": -0.4}}, "states_at_the_fermi_level_per_eV_per_atom": 0.49, "mean_states_per_eV_per_atom_in_ranges_from_the_fermi_level": {"−1.5 to 0 eV": 0.39, "−0.3 to 0 eV": 0.5, "0 to 0.3 eV": 0.54, "0 to 1.5 eV": 0.52}, "shares_at_the_fermi_level_percent": {"Si 3p": 34, "Pd 4d": 26, "Ba 5d": 13, "Sr 4d": 9, "the rest": 18}, "states_at_the_fermi_level_per_eV_per_atom_of_its_element": {"Ba 5d": 0.52, "Sr 4d": 0.35, "Pd 4d": 0.26, "Si 3p": 0.66}}, "structure": {"cell": {"a": 4.28, "c": 11.028}, "sites": [["Ba", "1a", 0, 0, 0], ["Sr", "1d", "1/3", "2/3", 0.5], ["Pd", "2g", 0, 0, 0.3052], ["Pd", "2h", "1/3", "2/3", 0.211], ["Si", "2i", "2/3", "1/3", 0.2586]], "relaxed_in": "r²SCAN", "starting_structure": "a calculated one from the Open Quantum Materials Database"}, "ground_state": {"method": "r²SCAN", "program": "our DFT code", "energy_above_hull_meV_per_atom": 66, "magnetic_order": "none"}, "notes_on_the_results": {"notes": ["Within 1.5 eV of the Fermi level the density of states, per eV and atom and averaged over about 0.1 eV, is highest (0.71) at +1.25 eV. Within 1.5 eV of the Fermi level it is lowest (0.29) at −0.95 eV."]}, "run_times": {"this_property": ["Our DFT code, r²SCAN single point with density of states, 2 runs (8 atoms, 400 k-points, 1,944-point k-mesh for the density of states): 73 s each on 4 vCPUs (AMD EPYC).", "Of these, the runs added for the analysis of the shells (methods run: r²SCAN) used 4.9 vCPU-minutes.", "Of these, the runs added for the analysis of the Fermi level (methods run: r²SCAN) used 4.9 vCPU-minutes.", "A calculation may also rest on runs that weren't added for it."]}}